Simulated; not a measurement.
{"formula": "BaPtZn2", "space_group": "R3m", "property": "electric field gradients and quadrupole couplings", "method": {"name": "r²SCAN", "program": "dft", "known_error": "These runs use's own PAW data, which differ from the ground state's."}, "notes": ["The gradients are for atoms at rest. Vzz is the tensor's principal value of largest size. A coupling is the size of eQVzz/h, for the isotope's tabulated quadrupole moment Q (Stone, IAEA, INDC(NDS)-0833, 2021). A site's number counts its element's sites in the structure's order.", "Spin–orbit coupling is left out, which can move the gradients at and beside Pt. In our tests it moved some heavy elements' by next to nothing, and Bi's in Bi₂Se₃ by over half.", "We haven't compared a gradient at Pt with measurement, so the known error doesn't cover it."], "caution": "Some of these results are doubtful; see the notes after them.", "structure": {"cell": {"a": 4.442, "c": 16.984}, "sites": [["Ba", "3a", 0, 0, 0], ["Pt", "3a", 0, 0, 0.1896], ["Zn", "3a", 0, 0, 0.516], ["Zn", "3a", 0, 0, 0.8133]], "relaxed_in": "r²SCAN", "starting_structure": "a calculated one from the Alexandria database"}, "values": {"sites": {"Ba": {"Vzz_1e21_V_per_m2": -14.4, "asymmetry": 0.0, "isotope": "137Ba", "quadrupole_coupling_size_MHz": 82.2, "highest_NQR_line_MHz": 41.1}, "Pt": {"Vzz_1e21_V_per_m2": 30.3, "asymmetry": 0.0, "Vzz_axis": "along c"}, "Zn1": {"Vzz_1e21_V_per_m2": 10.8, "asymmetry": 0.0, "isotope": "67Zn", "quadrupole_coupling_size_MHz": 31.8, "highest_NQR_line_MHz": 9.54}, "Zn2": {"Vzz_1e21_V_per_m2": 9.03, "asymmetry": 0.0, "isotope": "67Zn", "quadrupole_coupling_size_MHz": 26.6, "highest_NQR_line_MHz": 7.99}}}, "ground_state": {"method": "r²SCAN", "program": "dft", "energy_above_hull_meV_per_atom": 2, "magnetic_order": "none"}, "notes_on_the_results": {"notes": ["By Löwdin's projections in the DFT code, Pt's d orbitals hold 9.32 electrons, and dxy + dx²−y² − (dxz + dyz)/2 − dz² is −0.03, with z along the axis of Vzz. These counts move charge from anions to cations, so they compare only between sites with like neighbours, and to about 0.03 electron. A positive imbalance makes Vzz more positive, but uneven p orbitals, which aren't counted, often outweigh it.", "The gradient at Pt is what is left of large parts that cancel.", "At Ba, Zn1 and Zn2, a coarser mesh of k-points may change the gradient by up to a quarter, or by 0.04 × 10²¹ V/m² where it is small."]}, "run_times": {"this_property": ["r²SCAN single point with electric field gradients (4 atoms, 12,800 k-points): 3.1 min on 4 vCPUs (Intel Xeon).", "r²SCAN single point with electric field gradients on a coarser k-mesh as a check (4 atoms, 5,324 k-points): 46 s on 4 vCPUs (Intel Xeon).", "r²SCAN single point (4 atoms, 2,560 k-points): 38 s on 4 vCPUs (AMD EPYC).", "Together these used 18 vCPU-minutes."]}}